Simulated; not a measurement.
{"formula": "C4H14Cl2N2O", "space_group": "C2/c", "property": "Bader charges", "method": {"name": "r²SCAN+rVV10, with Bader's analysis of the density", "program": "our DFT code", "known_error": "In our tests on over 100 crystals, our DFT code's and VASP's mean charges of an element differed by 0.01 e in the median, and by about 0.3 e at most, in perchlorates, where our DFT code's match a calculation with all the electrons."}, "notes": ["Sites are numbered by element in the order of the structure's list, and are given only where an element's atoms differ by 0.05 e or more.", "A Bader charge is not an oxidation state: in a salt it's usually smaller, and in an alloy it also counts how the atoms share the space.", "Our own script averages the atoms' charges, and gives any maximum of the density on a bond between two like atoms of a non-metal or metalloid to those atoms.", "The remaining notes are on the crystal's structure and ground state.", "In a crystal of molecules, the gap in r²SCAN+rVV10 was typically 35 to 45% narrower than by G₀W₀ in our tests."], "values": {"mean_charges_e": {"C": 0.28, "H": 0.28, "O": -1.22, "N": -1.11, "Cl": -0.77}, "charges_of_unlike_sites_e": {"H1": 0.49, "H2": 0.07, "H3": 0.59, "H4": 0.09, "H5": 0.5, "H6": 0.12, "H7": 0.08}, "mean_basin_volumes_Å3": {"C": 7.9, "H": 4.4, "O": 20.1, "N": 9.8, "Cl": 32.8}}, "structure": {"cell": {"a": 10.274, "b": 6.029, "c": 13.251, "beta": 104.65}, "sites": [["C", "8f", 0.0192, 0.2268, 0.4748], ["C", "8f", 0.1195, 0.1089, 0.5611], ["H", "8f", 0.0191, -0.0023, 0.3575], ["H", "8f", 0.059, 0.3078, 0.9961], ["H", "8f", 0.0762, 0.4624, 0.7664], ["H", "8f", 0.0686, 0.3482, 0.4364], ["H", "8f", 0.1217, 0.1533, 0.1618], ["H", "8f", 0.1659, 0.2247, 0.6229], ["H", "8f", 0.1971, 0.0265, 0.5316], ["O", "4e", 0, 0.4363, 0.25], ["N", "8f", 0.0507, 0.0676, 0.1066], ["Cl", "8f", 0.1953, 0.1358, 0.8316]], "relaxed_in": "r²SCAN+rVV10", "starting_structure": "a measured one from the Crystallography Open Database"}, "ground_state": {"method": "r²SCAN+rVV10", "program": "our DFT code", "energy_above_hull_meV_per_atom": 106, "magnetic_order": "none"}, "run_times": {"this_property": ["Our DFT code, r²SCAN+rVV10 single point with Bader charges (46 atoms, 96 k-points): 47 s on 16 vCPUs (Intel Xeon)."]}}